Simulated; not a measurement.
{"formula": "HfTa2B4", "space_group": "Immm", "property": "relaxed structure and formation energy", "method": {"name": "r²SCAN", "program": "dft", "known_error": "On alloys and other crystals with few anions or none in our tests, it missed measured formation enthalpies by 0.05 eV per atom and volumes by 1.5% on average. Its competing phases and elements may have used any of our builds. Put on one zero, their energies agreed within 0.13 meV per atom in nine of ten, but about one magnetic run in fifty ended in another state."}, "notes": ["A learned potential took the relaxation's first steps, and DFT finished it. No distortion of lower symmetry was looked for, except any that an order of spins or orbitals brings, so the crystal may be unstable against one.", "The values with spin–orbit coupling rest on a further run, with no atom moved. All the others leave it out.", "The hull is built from a list of measured and predicted phases of these elements, in the same method. Most of those were relaxed by a learned potential and then loosely by DFT, which in a few left the potential's cell as it was.", "In our tests the cohesive energies of 22 transition metals missed by 0.4 eV per atom on average, and a compound carries its elements' errors in proportion.", "The states at the Fermi level are averaged over about 0.1 eV.", "A label such as B1 counts that element's sites, in the structure's order.", "The formation energy is relative to hcp Hf, bcc Ta and α-rhombohedral B.", "Our list of phases has no other structure of this formula, so none was compared."], "structure": {"cell": {"a": 3.151, "b": 3.346, "c": 14.114}, "sites": [["Hf", "2a", 0, 0, 0], ["Ta", "4j", 0.5, 0, 0.1862], ["B", "4i", 0, 0, 0.4351], ["B", "4j", 0.5, 0, 0.3657]], "relaxed_in": "r²SCAN", "before_relaxation": {"source": "a calculated one, made by putting other elements into a structure from the Materials Project or the Crystallography Open Database and relaxing it with the learned potential PET-OMat", "space_group": "Immm", "cell": {"a": 3.158, "b": 3.356, "c": 14.165}, "sites": [["Hf", "2a", 0, 0, 0], ["Ta", "4j", 0.5, 0, 0.1858], ["B", "4i", 0, 0, 0.4351], ["B", "4j", 0.5, 0, 0.3658]]}}, "values": {"formation_energy_eV_per_atom": -0.946, "energy_above_hull_meV_per_atom": 17, "cohesive_energy_eV_per_atom": 7.67, "band_gap_eV": 0.0, "states_at_fermi_level_per_eV_per_atom": 0.13, "unenhanced_sommerfeld_coefficient_mJ_per_K2_per_mol_of_atoms": 0.31, "density_g_per_cm3": 13.02, "volume_Å3_per_atom": 10.63, "magnetic_order": "none", "formation_energy_with_spin_orbit_eV_per_atom": -0.951, "band_gap_with_spin_orbit_eV": 0.0, "states_at_fermi_level_with_spin_orbit_per_eV_per_atom": 0.12, "dimensions_of_bonding": 3, "is_polar": false, "nearest_neighbours_Å": {"B–B": 1.83, "Ta–B": 2.39, "Hf–B": 2.47}, "neighbours": {"Hf": "12 B (8 at 2.47 and 4 at 2.53 Å), 4 Ta at 3.06 Å and 4 Hf (2 at 3.15 and 2 at 3.35 Å)", "Ta": "7 B (2 at 2.39, 4 at 2.41 and 1 at 2.53 Å), 8 Ta (4 at 2.92, 2 at 3.15 and 2 at 3.35 Å) and 2 Hf at 3.06 Å", "B1": "3 B (1 at 1.83 and 2 at 1.85 Å), 2 Ta at 2.39 Å and 4 Hf at 2.47 Å", "B2": "2 B at 1.85 Å (116° apart), 5 Ta (4 at 2.41 and 1 at 2.53 Å) and 2 Hf at 2.53 Å"}, "lowest_mixture_of_other_formulas": [{"formula": "TaB", "space_group": "Cmcm", "share_of_atoms": 0.571, "formation_energy_eV_per_atom": -0.884, "structure_is_from": "the Materials Project"}, {"formula": "HfB2", "space_group": "P6/mmm", "share_of_atoms": 0.429, "formation_energy_eV_per_atom": -1.07, "structure_is_from": "the Materials Project"}], "energy_above_that_mixture_meV_per_atom": 17}, "notes_on_the_results": {"notes": ["The relaxed crystal is itself among the listed phases, one from Alexandria.", "No lower state came from starting with parallel spins.", "Its electrons could fill whole bands, but these overlap the next by at least 1.78 eV."]}, "run_times": {"relaxation_and_ground_state": ["The learned potential PET-MAD, first guess at the structure, which DFT may not use (7 atoms): 12 s on 4 vCPUs (AMD EPYC).", "r²SCAN single point, 5 runs (7 atoms): from 6 s (147 k-points, spin-polarised) to 13 s (1,296 k-points) on 4 vCPUs (AMD EPYC), summing to 47 s.", "r²SCAN relaxation (7 atoms, 512 k-points, 6 steps): 11 s on 4 vCPUs (AMD EPYC).", "r²SCAN relaxation (7 atoms, 1,296 k-points, 4 steps): 7 s on 16 vCPUs (AMD EPYC).", "r²SCAN single point with band energies (7 atoms, 640 k-points, bands at 512 k-points): 9 s on 16 vCPUs (AMD EPYC).", "r²SCAN single point with density of states (7 atoms, 243 k-points, 1,944-point k-mesh for the density of states): 12 s on 4 vCPUs (AMD EPYC).", "r²SCAN+SOC single point with density of states (7 atoms, 243 k-points, 1,944-point k-mesh for the density of states): 14 s on 16 vCPUs (AMD EPYC).", "Together these used 13 vCPU-minutes."]}}